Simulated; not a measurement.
{"formula": "CsFeF4", "space_group": "Pmma", "property": "magnetic ground state among collinear orders", "method": {"name": "r²SCAN+U (U = 2.5 eV on Fe)", "program": "dft", "known_error": "On oxides and halides with a U in our tests, it told rightly whether a magnet has a net moment or is an antiferromagnet in 158 of 184, missed measured ordered moments by 0.3 μB on average, and gave an order to 10 of 11 that really have none. Its competing phases and elements may have used any of our builds. Put on one zero, their energies agreed within 0.13 meV per atom in nine of ten, but about one magnetic run in fifty ended in another state."}, "notes": ["The moments are spins alone, and a site's is that within a sphere whose radius is about 0.4 of its atom's shortest bond.", "A label such as F3 counts that element's sites, in the structure's order.", "In our tests on five chlorides and bromides, the gap in r²SCAN with a U was up to 1.5 eV too narrow. We have tested no fluoride, whose gap may be several eV too narrow."], "caution": "Some of these results are doubtful; see the notes after them.", "structure": {"cell": {"a": 7.799, "b": 3.939, "c": 6.527}, "sites": [["Cs", "2e", 0.25, 0, 0.4619], ["Fe", "2b", 0, 0.5, 0], ["F", "2a", 0, 0, 0], ["F", "2f", 0.25, 0.5, 0.0527], ["F", "4j", 0.0335, 0.5, 0.7148]], "relaxed_in": "r²SCAN+U (U = 2.5 eV on Fe)", "starting_structure": "a calculated one from the Materials Cloud three-dimensional crystals database, as copied in the data set Massive Atomic Diversity"}, "values": {"magnetic_order": "antiferromagnetic", "kind_of_order_is_decided_in_this_method": true, "net_moment_μB_per_formula_unit": 0.0, "site_moments_μB": {"Fe": [4.02, -4.02], "F3": [0.11, -0.11]}, "list_of_orders": [{"order": "the ground state's order (spins opposed in all of the Fe–Fe pairs at 3.90 Å, all at 3.95 Å and all at 6.52 Å)", "energy_meV_per_magnetic_atom": -96}, {"order": "spins opposed in all of the Fe–Fe pairs at 3.90 Å, all at 3.95 Å and none at 6.52 Å", "energy_meV_per_magnetic_atom": -96}, {"order": "spins opposed in half of the Fe–Fe pairs at 3.90 Å, all at 3.95 Å and all at 6.52 Å", "energy_meV_per_magnetic_atom": -76}, {"order": "spins opposed in half of the Fe–Fe pairs at 3.90 Å, all at 3.95 Å and none at 6.52 Å", "energy_meV_per_magnetic_atom": -75}, {"order": "parallel spins", "energy_meV_per_magnetic_atom": 0}]}, "ground_state": {"method": "r²SCAN+U", "program": "dft", "energy_above_hull_meV_per_atom": 0}, "notes_on_the_results": {"notes": ["By their coarse meshes of k-points, the list's energies can be several meV off.", "The crystal's relaxation began in space group Pbcm with 24 atoms in the primitive cell, and ended within 0.03 Å of the higher symmetry of space group Pmma.", "Spins are opposed in all of the Fe–Fe pairs at 3.90 Å and in all at 3.94 Å. The pairs that F bridges at over 140° are Fe–F–Fe at 3.90 Å (160°) and 3.94 Å (180°), all opposed.", "This is the lowest state found from 19 collinear starts. The list's distances and energies, per Fe, are from rougher runs with fewer k-points, on the structure relaxed from parallel spins. With the two compared states relaxed and with the full k-points, this state lies 98 meV per Fe below parallel spins. The list leaves out further states, from −71 up."]}}